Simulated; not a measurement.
{"formula": "Ba6CaMg", "space_group": "I4/mmm", "property": "Bader charges", "method": {"name": "r²SCAN, with Bader's analysis of the density", "program": "our DFT code", "known_error": "In our tests on over 100 crystals, our DFT code's and VASP's mean charges of an element differed by 0.01 e in the median, and by about 0.3 e at most, in perchlorates, where our DFT code's match a calculation with all the electrons."}, "notes": ["Sites are numbered by element in the order of the structure's list, and are given only where an element's atoms differ by 0.05 e or more.", "A Bader charge is not an oxidation state: in a salt it's usually smaller, and in an alloy it also counts how the atoms share the space.", "Our own script averages the atoms' charges, and gives any maximum of the density on a bond between two like atoms of a non-metal or metalloid to those atoms."], "caution": "Some of these results are doubtful; see the notes after them.", "structure": {"cell": {"a": 6.487, "c": 21.916}, "sites": [["Ba", "4e", 0, 0, 0.2472], ["Ba", "8g", 0, 0.5, 0.1022], ["Ca", "2a", 0, 0, 0], ["Mg", "2b", 0, 0, 0.5]], "relaxed_in": "r²SCAN", "starting_structure": "a calculated one from the Alexandria database"}, "values": {"mean_charges_e": null}, "ground_state": {"method": "r²SCAN", "program": "our DFT code", "energy_above_hull_meV_per_atom": 40, "magnetic_order": "antiferromagnetic"}, "notes_on_the_results": {"notes": ["A run for this analysis departs from the ground state's: a moment differs by 0.21 μB. So one of the two isn't converged, or they are in different states. For that reason its figures, which follow, don't count as the crystal's values.", "Bader charges, in e, as each element's mean: Ba +0.38, Ca −0.68 and Mg −1.62.", "Where an element's atoms differ, their charges by site are: Ba1 +0.02 and Ba2 +0.56.", "The atoms' regions have mean volumes, in Å³, of: Ba 55.6, Ca 59.7 and Mg 67.7.", "The remaining notes are on the crystal's structure and ground state.", "DFT often gives a metal weak moments that the real one lacks, so this one's may not be real.", "In its magnetic order, a distortion strains the crystal by up to 0.4%, which is averaged out in the structure that is given."]}, "run_times": {"this_property": ["Our DFT code, r²SCAN single point with Bader charges, 2 runs (16 atoms, 120 k-points, spin-polarised): 3.4 to 5.3 min each on 16 vCPUs (AMD EPYC)."]}}